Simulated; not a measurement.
{"formula": "CuMnSnS4", "space_group": "Imma", "property": "lattice thermal conductivity", "of": {"temperature_K": 600}, "method": {"name": "the phonons' Boltzmann equation with three-phonon, four-phonon and isotope scattering but none by electrons or spins, and wave-like tunnelling between branches, on forces from r²SCAN", "program": "The DFT code, phono3py 4.13 and FourPhonon 1.3, with our own scripts for the force constants", "known_error": "In our test on six metals, against the lattice's part in published calculations that have the electrons' scattering, three came within 15% and three were about 2 to 4 times too high, and four carbides and nitrides that we checked for their high values were 4 to 9 times too high."}, "notes": ["The crystal is taken as perfectly ordered, and any mixing of its elements on one kind of site, as in a solid solution, would usually lower the conductivity, and greatly if their masses differ widely.", "The conductivity is a mean over directions, for the perfect lattice as it is at 0 K, whether or not that survives to this temperature.", "The force constants were fitted to the forces in 100 randomly displaced supercells, without the long-range forces of Born charges, which need a gap.", "The forces are those of the ferromagnetic state that was calculated, at 0 K. Heat that the spins carry is left out, and so is their scattering of phonons. That scattering would lower the lattice's part, above all where the spins are disordered.", "In r²SCAN the crystal has no gap, or one of under 0.1 eV. Heat that electrons carry, which is most of a good metal's, is left out, and so is their scattering of phonons. In our test, InAs, InSb and black phosphorus, whose calculated gaps are under 0.1 eV, came within 13% of their measured conductivities. Cu, TiC and θ-TaN came within 15% of the lattice's part in published calculations that have that scattering, but W was 4 times as high. Al was about 2 to 3.5 times as high as published even without it. TiN, HfN, TaC and NbC, which were checked for their high values, were 4 to 9 times as high as published lattice parts.", "The strongest bonds set the cubic forces' share, which says little of a loosely held atom.", "The carriers' medians are weighted by the heat that each mode carries, and that of the free path needn't be the product of the other two. These medians follow whichever modes still carry the heat, so more scattering can raise them.", "Branches are counted from the lowest at each wavevector.", "The phonons' mesh has 630 wavevectors, and a listed mode's share of the heat is that of all its equivalent wavevectors together. The modes nearest Γ also stand for the longer waves that the mesh misses, so their shares, and those of the lowest frequencies, depend on the mesh.", "Tunnelling between branches is in the conductivity, and is left out of the shares of the heat and of the medians.", "An element's sites are numbered in the order in which the structure lists them.", "The heat capacity and the diffusivity too are the vibrations' alone.", "The supercells' electrons are smeared by 0.2 eV, which weakens any anomaly that comes from the Fermi surface.", "Wavevectors q are in the reciprocal axes of the conventional cell.", "The values leave out spin–orbit coupling.", "The remaining notes are on the crystal's structure and ground state.", "Without a U, r²SCAN can turn an insulating sulfide or selenide with moments into a metal, as r²SCAN did GaV₄S₈ in our tests, though most such metals had no gap in HSE06 either.", "r²SCAN can give a metal moments that are too large, or that the real one lacks, and can choose the wrong order."], "caution": "Some of these results are doubtful; see the notes after them.", "values": {"conductivity_W_per_m_K": 2.6, "conductivity_by_axis_W_per_m_K": {"a": 2.5, "b": 2.9, "c": 2.5}, "isotopically_pure_conductivity_W_per_m_K": 2.6, "conductivity_in_100_nm_grains_W_per_m_K": 1.8, "conductivity_by_axis_within_one_100_nm_grain_W_per_m_K": {"a": 1.6, "b": 2.0, "c": 1.7}, "frequency_below_which_heat_is_carried_in_100_nm_grains_cm-1": {"50%": 51, "90%": 136}, "percent_of_heat_by_the_lowest_three_branches_in_100_nm_grains": 77, "lattice_thermal_diffusivity_mm2_per_s": 1.2, "isochoric_heat_capacity_MJ_per_m3_K": 2.1, "heat_carriers": {"median_free_path_nm": 41, "median_speed_km_per_s": 2.9, "median_lifetime_ps": 12, "percent_of_heat_capacity_that_carries_half_the_heat": 0.34}, "frequency_below_which_heat_is_carried_cm-1": {"50%": 41, "90%": 101}, "percent_of_heat_by_frequency_cm-1": {"0 to 20": 5, "20 to 40": 42, "40 to 60": 30, "60 to 80": 10, "80 to 100": 3, "100 to 120": 2, "120 to 140": 2, "140 to 160": 1, "over 160": 5}, "percent_of_heat_by_branch": {"1": 23, "2": 42, "3": 20, "4": 2, "5": 2, "6": 1, "7 to 42": 10}, "modes_that_carry_the_most_heat": [{"branch": 2, "at": "q = (0, 1/7, 0)", "equivalent_wavevectors": 2, "frequency_cm-1": 21, "speed_km_per_s": 3.2, "lifetime_ps": 110, "percent_of_heat": 5.0}, {"branch": 2, "at": "q = (0, 0, 1/5)", "equivalent_wavevectors": 2, "frequency_cm-1": 21, "speed_km_per_s": 3.1, "lifetime_ps": 110, "percent_of_heat": 4.5}, {"branch": 2, "at": "q = (1/9, 1/7, 0)", "equivalent_wavevectors": 4, "frequency_cm-1": 27, "speed_km_per_s": 3.0, "lifetime_ps": 52, "percent_of_heat": 3.3}, {"branch": 3, "at": "q = (1/9, 0, 0)", "equivalent_wavevectors": 2, "frequency_cm-1": 27, "speed_km_per_s": 5.1, "lifetime_ps": 39, "percent_of_heat": 3.2}, {"branch": 2, "at": "q = (1/9, 1/7, 1/5)", "equivalent_wavevectors": 8, "frequency_cm-1": 33, "speed_km_per_s": 3.1, "lifetime_ps": 25, "percent_of_heat": 2.9}, {"branch": 2, "at": "q = (1/9, 0, 0)", "equivalent_wavevectors": 2, "frequency_cm-1": 17, "speed_km_per_s": 3.2, "lifetime_ps": 89, "percent_of_heat": 2.9}, {"branch": 1, "at": "q = (1/9, 1/7, 0)", "equivalent_wavevectors": 4, "frequency_cm-1": 26, "speed_km_per_s": 3.3, "lifetime_ps": 39, "percent_of_heat": 2.9}, {"branch": 3, "at": "q = (0, 1/7, 0)", "equivalent_wavevectors": 2, "frequency_cm-1": 37, "speed_km_per_s": 5.5, "lifetime_ps": 22, "percent_of_heat": 2.8}], "heat_capacity_weighted_anharmonic_linewidth_percent_of_frequency": 5.9, "cubic_forces_at_classical_thermal_displacements_percent_of_harmonic": 28, "four_phonon_percent_of_heat_carrying_phonons_scattering": 13, "tunnelling_percent_of_conductivity": 12}, "structure": {"cell": {"a": 7.166, "b": 7.311, "c": 10.295}, "sites": [["Cu", "4e", 0, 0.25, 0.6369], ["Mn", "4c", 0.25, 0.25, 0.25], ["Sn", "4a", 0, 0, 0], ["S", "8h", 0, 0.0164, 0.248], ["S", "8i", 0.2494, 0.25, 0.4942]], "relaxed_in": "r²SCAN", "starting_structure": "a calculated one from the Alexandria database"}, "ground_state": {"method": "r²SCAN", "program": "dft", "energy_above_hull_meV_per_atom": 3, "magnetic_order": "ferromagnetic"}, "notes_on_the_results": {"notes": ["Its phonons live so long that scattering by electrons, which is left out, may well dominate. So the conductivity may be several times too high, and fall too fast with temperature.", "The conductivity would be 13% higher without four-phonon scattering, and unchanged in the relaxation-time approximation.", "Our own correction for the longest sound waves, which phono3py's mesh samples poorly, gives 16% of the conductivity.", "The grains' walls are taken to scatter every phonon. The conductivity in grains includes 0.33 W/(m K) of tunnelling, which was calculated again with the walls' scattering added to the modes' widths. The values by axis within one grain include tunnelling.", "Tunnelling isn't calculated again for the mean values without four-phonon scattering and with one isotope of each element, but is held at 0.33 W/(m K).", "By the fitted force constants, the lowest optical mode at Γ is 72 cm⁻¹, with 69% of its kinetic energy on Sn, 17% on S (16% on S1) and 14% on Mn; and the lowest mode of the waves that double the cell, at q = (1/2, 0, 1/2), is 48 cm⁻¹, with 50% of its kinetic energy on Sn, 27% on S (14% on S1 and 13% on S2) and 16% on Cu. A mode can be low because its atoms are heavy, so these shares needn't show which atom is held most loosely.", "At 600 K its phonons are strongly damped. Heat then also shifts their frequencies, which is left out, and can change the value by a third or more.", "A separate calculation of its harmonic spectrum, by frozen waves, found no imaginary mode at its own wavevectors."]}, "run_times": {"this_property": ["Drawing of randomly displaced supercells: 2 s on 4 vCPUs (AMD EPYC).", "r²SCAN single point, 104 runs (spin-polarised): from 24 s (42 atoms, 24 k-points) to 3.5 min (70 atoms, 50 k-points) on 16 vCPUs, summing to 1.9 h.", "phono3py and FourPhonon, phonon Boltzmann transport with three-phonon scattering and randomly sampled four-phonon processes, after a fit of force constants to given forces (14 atoms, 630 three-phonon q-points): 5.0 min on 16 vCPUs (AMD EPYC).", "Together these used 32 vCPU-hours."]}}